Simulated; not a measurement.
{"formula": "Ta3Ru4Ga", "space_group": "P4/mmm", "property": "plasma frequency and Fermi velocity", "method": {"name": "r²SCAN", "program": "The DFT code and BoltzTraP2 26.3.1", "known_error": "In our tests on 28 metals, its plasma frequencies missed the measured ones by 13% in the median and were mostly too high, most of all in the magnets Fe and FeSn, at 1.7 and 2.6 times the measured."}, "notes": ["BoltzTraP2 interpolated the bands from 990 irreducible k-points. The sums over the Fermi surface are at 300 K, without spin–orbit coupling. The plasma frequency is Drude's, unscreened. All electrons are taken to have one mean free path λ, which isn't calculated. Correlations that make electrons heavier are left out."], "structure": {"cell": {"a": 4.329, "c": 6.453}, "sites": [["Ta", "1a", 0, 0, 0], ["Ta", "1b", 0, 0, 0.5], ["Ta", "1c", 0.5, 0.5, 0], ["Ru", "4i", 0, 0.5, 0.259], ["Ga", "1d", 0.5, 0.5, 0.5]], "relaxed_in": "r²SCAN", "starting_structure": "a calculated one from the Alexandria database"}, "values": {"plasma_frequency_eV": 4.0, "rms_fermi_velocity_1e5_m_per_s": 3.45, "resistivity_times_mean_free_path_1e-16_ohm_m2": 11.5, "lowest_plasma_frequency_eV": 3.94, "highest_plasma_frequency_eV": 4.1, "resistivity_times_mean_free_path_along_best_axis_1e-16_ohm_m2": 9.87, "resistivity_times_mean_free_path_along_worst_axis_1e-16_ohm_m2": 12.5}, "ground_state": {"method": "r²SCAN", "program": "dft", "energy_above_hull_meV_per_atom": 63, "magnetic_order": "none"}, "notes_on_the_results": {"notes": ["The plasma frequency is 3.94 eV in the ab plane and 4.10 along c, with a root mean square of 4.00. On their own k-mesh, these sums have 0.78 states per eV and atom at the Fermi level.", "The resistivity times λ is 12.5 × 10⁻¹⁶ Ω m² in the ab plane and 9.87 along c, with a harmonic mean of 11.5."]}, "run_times": {"this_property": ["r²SCAN single point with band energies, 2 runs (8 atoms, 384 k-points): 11 s (bands at 75 k-points) and 12 s (bands at 168 k-points) on 4 vCPUs (AMD EPYC).", "r²SCAN single point with band energies, 5 runs (8 atoms, 384 k-points): from 9 s (bands at 396 k-points) to 15 s (bands at 990 k-points) on 16 vCPUs (AMD EPYC), summing to 56 s.", "BoltzTraP2, band interpolation and Boltzmann transport, 4 runs (8 atoms, 7 bands): from 4 s (75 irreducible k-points) to 10 s (990 irreducible k-points) on 4 vCPUs (AMD EPYC), summing to 26 s.", "Together these used 18 vCPU-minutes."]}}